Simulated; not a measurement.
{"formula": "CsNaMoBr6", "space_group": "P312", "property": "effective masses", "method": {"name": "r²SCAN+U+rVV10 without spin–orbit coupling or phonons, as the bare bands' conductivity masses, averaged over each edge's carriers at 300 K", "program": "The DFT code and BoltzTraP2 26.3.1"}, "notes": ["A carrier's mass is the harmonic mean over directions.", "The distance to the next band is the least at one k-point, among the states within 0.1 eV of the edge.", "A density-of-states mass is that of one band with both spins which would hold as many carriers.", "The moments are held in their order, which a real crystal may have lost at 300 K. Another order, even of nearly the same energy, can halve or double a heavy mass.", "These masses can depend strongly on the U, and with the same U two codes differed by a quarter in one of our tests. Real carriers in such a crystal may hop as small polarons, which are left out.", "The remaining notes are on the crystal's structure and ground state.", "r²SCAN+U+rVV10 can choose the wrong magnetic order, or give one to a crystal that really has none."], "caution": "Some of these results are doubtful; see the notes after them.", "structure": {"cell": {"a": 7.111, "c": 7.902}, "sites": [["Cs", "1a", 0, 0, 0], ["Na", "1d", "1/3", "2/3", 0.5], ["Mo", "1f", "2/3", "1/3", 0.5], ["Br", "6l", 0.3776, 0.0366, 0.6884]], "relaxed_in": "r²SCAN+U+rVV10 (U = 2.7 eV on Mo)", "starting_structure": "a calculated one from the Alexandria database"}, "values": {"electron_mass_mₑ": 2.7, "electron_masses_by_direction_mₑ": {"in the ab plane": 2.3, "along c": 4.8}, "electron_density_of_states_mass_mₑ": 1.5, "effective_density_of_conduction_states_at_300_K_per_cm3": 4.5e+19, "conduction_bottom_at": "Γ", "distance_to_the_next_conduction_band_of_its_spin_eV": 2.29, "distance_to_the_conduction_bottom_of_the_other_spin_eV": 1.44, "hole_mass_mₑ": 4.6, "hole_masses_by_direction_mₑ": {"in the ab plane": 4.3, "along c": 5.4}, "hole_density_of_states_mass_mₑ": 4.6, "effective_density_of_valence_states_at_300_K_per_cm3": 2.4e+20, "valence_top_at": "M", "distance_to_the_next_valence_band_of_its_spin_eV": 0.13, "distance_to_the_valence_top_of_the_other_spin_eV": 0.28}, "ground_state": {"method": "r²SCAN+U+rVV10", "program": "dft", "energy_above_hull_meV_per_atom": 108, "magnetic_order": "ferromagnetic", "kind_of_order_is_decided_in_this_method": false}, "notes_on_the_results": {"notes": ["The remaining notes are on the crystal's structure and ground state.", "The magnetic order is undecided, since the lowest states are too close to rank with confidence. The spins lie 7.1 Å or more apart and hardly couple, so they would be paramagnetic at all but the lowest temperatures.", "The gap depends on the order: in r²SCAN+U+rVV10 and on the same k-points, another state, with opposed spins and no net moment, has a gap that is 0.06 eV wider.", "The gap in r²SCAN+U+rVV10 may be too narrow, but a U on Mo or W can also open a gap in a crystal that is really a metal."], "on_the_method": {"known_error": "We have no test on magnets or on bands as narrow as its holes', whose masses depend strongly on the functional and the U, and whose real carriers often hop as small polarons."}}, "run_times": {"this_property": ["r²SCAN+U+rVV10 single point with band energies, 4 runs (9 atoms, 150 k-points, spin-polarised): from 22 s (bands at 33 k-points) to 71 s (bands at 320 k-points) on 16 vCPUs (Intel Xeon), summing to 3.3 min.", "BoltzTraP2, band interpolation and Boltzmann transport (9 atoms, 10 bands, 174 irreducible k-points): 4 s on 4 vCPUs (AMD EPYC).", "Together these used 53 vCPU-minutes."]}}